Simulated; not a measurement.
{"formula": "PdTiF6", "space_group": "R-3", "property": "electric field gradients and quadrupole couplings", "method": {"name": "r²SCAN", "program": "dft", "known_error": "In our tests on 74 crystals, none a known magnet or with a U, 83 quadrupole couplings lay typically 10% from the measured ones, but small ones can be far off, and in four salts with nearly degenerate d orbitals Fe's Mössbauer splittings were mostly 1.6 to 3 times too large."}, "notes": ["The gradients are for atoms at rest. Vzz is the tensor's principal value of largest size. A coupling is the size of eQVzz/h, for the isotope's tabulated quadrupole moment Q (Stone, IAEA, INDC(NDS)-0833, 2021).", "The gradients are those of the magnetic state, whose order, uneven filling of the orbitals or slight distortion can give a site a gradient or an asymmetry that the structure's symmetry forbids. Where it makes a site's atoms differ, the largest is given. An NQR line leaves out the hyperfine field of that order, which would split it.", "The remaining notes are on the crystal's structure and ground state.", "r²SCAN can choose the wrong magnetic order, or give one to a crystal that really has none."], "caution": "Some of these results are doubtful; see the notes after them.", "structure": {"cell": {"a": 5.152, "c": 14.113}, "sites": [["Pd", "3a", 0, 0, 0], ["Ti", "3b", 0, 0, 0.5], ["F", "18f", 0.0276, 0.3801, 0.2435]], "relaxed_in": "r²SCAN", "starting_structure": "a calculated one, made by putting other elements into a structure from the Materials Project or the Crystallography Open Database and relaxing it with the learned potential PET-OMat"}, "values": {"sites": {"Pd": {"Vzz_1e21_V_per_m2": null}, "Ti": {"Vzz_1e21_V_per_m2": -0.41, "asymmetry": 0.1, "Vzz_axis": "along c", "isotope": "49Ti", "quadrupole_coupling_size_MHz": 2.44, "highest_NQR_line_MHz": 0.522}, "F": {"Vzz_1e21_V_per_m2": 9.47, "asymmetry": 0.24}}}, "ground_state": {"method": "r²SCAN", "program": "dft", "energy_above_hull_meV_per_atom": 0, "magnetic_order": "antiferromagnetic"}, "notes_on_the_results": {"notes": ["In 10²¹ V/m², Vzz comes out as +0.01 (asymmetry 0.82) at Pd. That isn't given as a value, since it's what is left of large parts that cancel, on which our codes have disagreed.", "Where the asymmetry is near 1, Vzz's sign and axis say little.", "The remaining notes are on the crystal's structure and ground state.", "Without a U, the gap in r²SCAN of a compound with moments on an open d shell can be several times too narrow."]}, "run_times": {"this_property": ["r²SCAN single point with electric field gradients (16 atoms, 256 k-points, spin-polarised): 22 s on 16 vCPUs (AMD EPYC)."]}}